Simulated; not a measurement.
{"formula": "Mn7F18", "space_group": "P-1", "property": "relaxed structure and formation energy", "method": {"name": "r²SCAN+U (U = 1.7 eV on Mn)", "program": "dft", "known_error": "On oxides and halides with a U in our tests, it missed measured formation enthalpies by 0.03 eV per atom and volumes by 1% on average. Its competing phases and elements may have used one too. Put on one zero, their energies agreed within 0.13 meV per atom in nine of ten, but about one magnetic run in fifty ended in another state."}, "notes": ["A learned potential took the relaxation's first steps, and DFT finished it. No distortion of lower symmetry was looked for, except any that an order of spins or orbitals brings, so the crystal may be unstable against one.", "The hull is built from a list of measured and predicted phases of these elements, in the same method. Most of those were relaxed by a learned potential and then loosely by DFT, which in a few left the potential's cell as it was.", "The energies of the metals with a U, and of O₂, F₂ and Cl₂, each have a shift that is fitted to measured formation enthalpies.", "In our tests on fluorides of Cr and Co, the method favoured the metal's higher valence by about 0.2 eV per metal atom, which bears on the energy above the hull.", "A label such as Mn1 counts that element's sites, in the structure's order.", "The formation energy is relative to Mn's fitted energy and F₂'s fitted energy.", "In our tests on five chlorides and bromides, the gap in r²SCAN with a U was up to 1.5 eV too narrow. We have tested no fluoride, whose gap may be several eV too narrow.", "r²SCAN+U can choose the wrong magnetic order, or give one to a crystal that really has none."], "caution": "Some of these results are doubtful; see the notes after them.", "values": {"formation_energy_eV_per_atom": -2.795, "energy_above_hull_meV_per_atom": 48, "band_gap_eV": 0.12, "gap_is_direct": false, "least_direct_gap_eV": 0.27, "density_g_per_cm3": 3.2, "volume_Å3_per_atom": 15.07, "magnetic_order": "ferromagnetic", "kind_of_order_is_decided_in_this_method": true, "net_moment_μB_per_formula_unit": 31.0, "dimensions_of_bonding": 3, "is_polar": false, "nearest_neighbours_Å": {"Mn–F": 1.85}, "neighbours": {"Mn1": "6 F (4 at 1.85 and 2 at 2.19 Å) [MnF₆ octahedron, uneven bonds, angles 80 to 100°]", "Mn2": "6 F at 1.85 to 2.27 Å [MnF₆ octahedron, uneven bonds, angles 78 to 99°]", "Mn3": "6 F at 2.02 to 2.21 Å [MnF₆ octahedron, angles 75 to 101°]", "Mn4": "6 F at 1.90 to 2.23 Å [MnF₆ octahedron, uneven bonds, angles 74 to 102°]", "F1, F2, F4 and F9": "2 Mn at 1.85 to 2.07 Å (135 to 141° apart)", "F3, F6 and F7": "3 Mn at 1.96 to 2.27 Å", "F5 and F8": "2 Mn (1 at 1.85 and 1 at 2.08 to 2.11 Å) (108 to 111° apart)"}, "shortest_distances_of_other_pairs_Å": {"Mn–Mn": 3.21}, "lowest_mixture_of_other_formulas": [{"formula": "Mn2F5", "space_group": "P-1", "share_of_atoms": 0.84, "formation_energy_eV_per_atom": -2.855, "structure_is_from": "our own calculations"}, {"formula": "MnF3", "space_group": "C2/c", "share_of_atoms": 0.16, "formation_energy_eV_per_atom": -2.774, "structure_is_from": "the Materials Project"}], "energy_above_that_mixture_meV_per_atom": 48}, "structure": {"cell": {"a": 7.083, "b": 7.427, "c": 7.994, "alpha": 93.86, "beta": 95.03, "gamma": 115.08}, "sites": [["Mn", "1a", 0, 0, 0], ["Mn", "2i", 0.1699, 0.3757, 0.7009], ["Mn", "2i", 0.2018, 0.8816, 0.6868], ["Mn", "2i", 0.3952, 0.2855, 0.3828], ["F", "2i", 0.0737, 0.2428, 0.9136], ["F", "2i", 0.0805, 0.7784, 0.4358], ["F", "2i", 0.1087, 0.1417, 0.2616], ["F", "2i", 0.0984, 0.5867, 0.7344], ["F", "2i", 0.2442, -0.0051, 0.9389], ["F", "2i", 0.2665, 0.1776, 0.6209], ["F", "2i", 0.3295, 0.5078, 0.4753], ["F", "2i", 0.4411, 0.5393, 0.7997], ["F", "2i", 0.4914, 0.9017, 0.6603]], "relaxed_in": "r²SCAN+U (U = 1.7 eV on Mn)", "before_relaxation": {"source": "a calculated one from the Materials Project", "space_group": "P-1", "cell": {"a": 7.232, "b": 7.578, "c": 7.991, "alpha": 93.21, "beta": 93.86, "gamma": 115.91}, "sites": [["Mn", "1a", 0, 0, 0], ["Mn", "2i", 0.1772, 0.3854, 0.7018], ["Mn", "2i", 0.204, 0.8848, 0.6874], ["Mn", "2i", 0.3884, 0.2756, 0.3781], ["F", "2i", 0.0699, 0.249, 0.9043], ["F", "2i", 0.0745, 0.769, 0.4339], ["F", "2i", 0.0888, 0.1388, 0.2588], ["F", "2i", 0.1167, 0.6161, 0.7486], ["F", "2i", 0.2523, 0.0108, 0.9432], ["F", "2i", 0.2759, 0.1575, 0.6111], ["F", "2i", 0.3122, 0.4935, 0.4937], ["F", "2i", 0.4456, 0.5373, 0.8052], ["F", "2i", 0.4839, 0.9083, 0.6655]]}}, "notes_on_the_results": {"notes": ["Through their 6 F, Mn1 and Mn2 each share edges with 2 Mn, and corners with 4 Mn (Mn–F–Mn 130 to 141°). Through its 6 F, Mn3 shares an edge with 1 Mn, and corners with 6 Mn (Mn–F–Mn 123 to 141°). Through its 6 F, Mn4 shares edges with 3 Mn, and corners with 4 Mn (Mn–F–Mn 123 to 135°).", "No other structure of this formula was found to lie lower.", "Occupations of the d shells' natural orbitals, out of 1 for each spin, with U = 1.7 eV on Mn: Mn1, majority 1.00, 0.99 × 2, 0.98, 0.40 and minority 0.21, 0.10, 0.09, 0.06, 0.05; Mn2, majority 1.00, 0.99 × 2, 0.98, 0.41 and minority 0.19, 0.11, 0.08, 0.06, 0.05; Mn3, majority 1.00 × 3, 0.96, 0.95 and minority 0.07 × 2, 0.03, 0.02 × 2; Mn4, majority 1.00 × 3, 0.99, 0.72 and minority 0.12, 0.08, 0.05, 0.04, 0.03.", "The electrons with a U may settle in several states, and this is the lowest that a search found in this cell.", "The band gap is indirect, from the zone-boundary point k = (0.5, 0, −0.5) to the zone-boundary point k = (0, 0.5, 0). Both edges of the gap belong to the majority spin. The least direct gap within one spin lies at the zone-boundary point k = (0.5, 0, −0.5). Here k is in the reciprocal axes of the conventional cell."]}, "run_times": {"relaxation_and_ground_state": ["The learned potential PET-OMat, first guess at the structure, which DFT may not use (25 atoms): 14 s on 4 vCPUs (AMD EPYC).", "r²SCAN+U single point, 61 runs (spin-polarised): from 8 s (25 atoms, 18 k-points, light settings) to 71 s (50 atoms, 72 k-points) on 16 vCPUs, summing to 31 min.", "r²SCAN+U search for the lowest filling of the orbitals, 2 runs (25 atoms, 8 k-points, spin-polarised, light settings): 33 s to 1.9 min each on 4 vCPUs (AMD EPYC).", "r²SCAN+U relaxation, 4 runs (25 atoms, spin-polarised): from 41 s (48 k-points, 8 steps) to 2.8 min (120 k-points, 16 steps) on 16 vCPUs (AMD EPYC), summing to 5.1 min.", "r²SCAN+U single point with band energies, 2 runs (25 atoms, 144 k-points, spin-polarised): 64 s (bands at 82 k-points) and 82 s (bands at 203 k-points) on 16 vCPUs (AMD EPYC).", "Together these used 10 vCPU-hours."]}}